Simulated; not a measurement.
{"formula": "NaMg2VF8", "space_group": "Cmmm", "property": "magnetic ordering temperature, exchange couplings and magnons", "method": {"name": "r²SCAN+U (U = 1 eV on V) fit to collinear orders' energies, with a classical Monte Carlo", "program": "The DFT code and UppASD 6.0.2", "known_error": "On oxides and fluorides with a U it was mostly too low, and came within a quarter of the measured ordering temperature for 7 of 9 in our first test but only 1 of 11 in a second, where it gave 0.1 to 2 times the measured one, and it was far too high for a ferromagnetic iodide."}, "notes": ["These values belong to the calculated collinear order, which may well not be the real one, and another order would have others.", "The couplings are from the energies of collinear orders, with the relaxed crystal held. 10 runs were made, in cells of up to 24 atoms. The k-meshes have 32 to 36 points.", "They are fitted to E = −Σ J e·e over pairs of unit vectors, so a positive J favours parallel spins. There are 5 couplings, out to 9.1 Å, which take in those of longer bonds. The fit has no separate term for one bond within that reach, at 6.73 Å, so its coupling is either missing or taken in by others. They have as many terms as there are energies, so nothing tests the fit.", "The model leaves out anisotropy, which can hold a collinear order against a small gain.", "The Curie–Weiss temperature is much rougher than an ordering temperature, and can have the wrong sign where couplings compete.", "A coupling's neighbours are the number of such pairs that an atom of its first site has, on average.", "With the same couplings, quantum spins S would have mean-field and Curie–Weiss temperatures (S + 1)/S times as large as these classical ones.", "With a U the couplings and magnons may still be too strong. Classical spins order too low, which can hide that in the temperature.", "The remaining notes are on the crystal's structure and ground state.", "In our tests on five chlorides and bromides, the gap in r²SCAN with a U was up to 1.5 eV too narrow. We have tested no fluoride, whose gap may be several eV too narrow.", "r²SCAN+U can choose the wrong magnetic order, or give one to a crystal that really has none."], "caution": "The crystal's structure or ground state is in some doubt; see the notes after the results.", "values": {"curie_temperature_K": null, "mean_field_temperature_K": null, "curie_weiss_temperature_K": 0.28, "model_keeps_the_order": false, "magnon_bandwidth_meV": null, "mean_spins_with_what_they_induce_μB": {"V": 2.0}, "chief_couplings": [{"pair": "V–V", "distance_Å": 4.73, "neighbours": 4, "J_meV": 0.03}, {"pair": "V–V", "distance_Å": 6.26, "neighbours": 2, "J_meV": 0.0}, {"pair": "V–V", "distance_Å": 6.66, "neighbours": 2, "J_meV": -0.01}, {"pair": "V–V", "distance_Å": 7.85, "neighbours": 8, "J_meV": 0.0}, {"pair": "V–V", "distance_Å": 9.14, "neighbours": 4, "J_meV": 0.0}]}, "structure": {"cell": {"a": 6.656, "b": 6.729, "c": 6.264}, "sites": [["Na", "2a", 0, 0, 0], ["Mg", "4l", 0, 0.5, 0.2457], ["V", "2d", 0, 0, 0.5], ["F", "4i", 0, 0.3185, 0], ["F", "4j", 0, 0.3023, 0.5], ["F", "8o", 0.2023, 0, 0.283]], "relaxed_in": "r²SCAN+U (U = 1 eV on V)", "starting_structure": "a calculated one from the Alexandria database"}, "ground_state": {"method": "r²SCAN+U", "program": "dft", "energy_above_hull_meV_per_atom": 31, "magnetic_order": "ferromagnetic", "kind_of_order_is_decided_in_this_method": false}, "notes_on_the_results": {"notes": ["All of one atom's couplings add up to: V +0.07 meV.", "Cooled in UppASD, the model ends in a spiral with a period of about 12 Å, under 0.01 meV per spin below this order. That gain is 3.2% of the cooled state's energy. In that state the V–V pairs at 4.73 Å that are parallel in this order have a mean cosine of +0.97, and the V–V pairs at 6.66 Å that are parallel in this order have a mean cosine of +0.89.", "In a classical Monte Carlo (UppASD) the cooled state orders at 0.11 K, against 0.29 K in mean field. Since that state isn't the collinear order that was calculated, neither of its temperatures is given as a value.", "The remaining notes are on the crystal's structure and ground state.", "The magnetic order is undecided, since the lowest states are too close to rank with confidence."]}, "run_times": {"this_property": ["r²SCAN+U single point, 10 runs (24 atoms, spin-polarised): from 13 s (32 k-points) to 31 s (36 k-points) on 4 vCPUs (Intel Xeon), summing to 3.8 min.", "UppASD, classical Heisenberg Monte Carlo temperature scan with the model's ground state (1 spin and 10 couplings per cell, supercells of some thousands of spins): 2.0 min on 16 vCPUs (AMD EPYC).", "Together these used 47 vCPU-minutes."]}}